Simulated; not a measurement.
{"formula": "Y6Mg23", "space_group": "Fm-3m", "property": "optical response and colour of a metal", "method": {"name": "r²SCAN", "program": "dft", "known_error": "In our tests on 21 metals, its reflectance near 633 nm missed the measured one by 4 percentage points in the median, but by 19 to 28 in copper, TiN and AuAl₂, and in an earlier test by 38 in VN."}, "notes": ["The spectrum is that of independent particles, without local fields or spin–orbit coupling. The free electrons' damping isn't calculated, but taken as 0.1 eV. The transitions between bands are smeared by 0.1 eV, and their lifetimes, which would smooth peaks and dips, are left out.", "A reflectance is a flat surface's at normal incidence, and the colour is that of its mirror reflection in daylight. They and ε are means over polarisations. The film is free-standing and has that mean ε, and the sunlight is AM1.5G. The sphere is far smaller than the wavelength, and a value for a range is a mean over photon energy. The dip is the lowest clear local minimum from 390 to 750 nm, and its place is only rough.", "The lowest plasmon is taken as the first energy at which ε₁ rises through zero with an ε₂ under 2, or under 5 if that zero is sharp. The strongest peak of energy loss can lie far higher. Over 8 eV ε₁ often grazes zero, so the plasmon can be many eV wide, and another zero could have counted. Its energy hasn't been tested against measurement."], "values": {"unscreened_plasma_energy_of_free_electrons_eV": 2.21, "lowest_plasmon_eV": 11.19, "interband_onset_eV": null, "reflectance_percent": {"450 nm": 69, "550 nm": 69, "633 nm": 63, "650 nm": 63}, "permittivity_at_633_nm": {"ε1": -8.5, "ε2": 20}, "dip_in_reflectance": {"wavelength_nm": 630, "reflectance_percent": 63}, "interband_ε2": {"0.5 eV": 108, "0.75 eV": 90, "1 eV": 58, "1.25 eV": 40, "1.5 eV": 27, "2 eV": 21, "3 eV": 8.2, "5 eV": 2.6}, "plasmonic_quality_−ε1/ε2_at_633_nm": 0.43, "colour_CIELAB": {"L*": 86, "a*": -2, "b*": -1, "C*": 2}, "sunlight_absorbed_by_an_opaque_piece_percent": 29, "daylight_through_a_10_nm_film_percent": 22, "absorption_of_a_small_sphere_in_water_um2_per_um3": {"400 to 700 nm": 16, "700 to 1350 nm": 3.7}, "mean_interband_ε2_from_800_to_2500_nm": 62}, "structure": {"cell": {"a": 14.226}, "sites": [["Y", "24e", 0.3068, 0, 0], ["Mg", "4a", 0, 0, 0], ["Mg", "24d", 0, 0.25, 0.25], ["Mg", "32f", 0.1203, 0.1203, 0.1203], ["Mg", "32f", 0.3307, 0.3307, 0.3307]], "relaxed_in": "r²SCAN", "starting_structure": "a calculated one from the Alexandria database"}, "ground_state": {"method": "r²SCAN", "program": "dft", "energy_above_hull_meV_per_atom": 13, "magnetic_order": "none"}, "notes_on_the_results": {"notes": ["The mean ε₁ first rises through zero at 0.37 eV, but with an ε₂ of 135 that is too damped to count as a plasmon. The lowest zero that is sharp, or has little loss, is the plasmon at 11.19 eV.", "The mean ε₂ of the transitions between bands is already over 1 at 0.3 eV, the lowest energy that is looked at, so no onset is given. A clear window, in which it stays under 1 just above the plasmon, is looked for only where the plasmon lies under 5 eV.", "The absorption of a small sphere of it in water has no strong, clear peak between 0.5 and 5 eV, but rises to 196 μm² per μm³ by 5 eV. The sphere's plasmon needs ε₁ near −3.5 and a small ε₂."]}, "run_times": {"this_property": ["r²SCAN single point with independent-particle optics (29 atoms, 5×5×5 k-mesh, 377 bands, k·p interpolation between the k-points): 50 s on 16 vCPUs (Intel Xeon)."]}}